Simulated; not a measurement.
{"formula": "HgCo(CO3)2", "space_group": "R-3", "property": "orbital make-up of the electronic states", "method": {"name": "r²SCAN+U (U = 2.3 eV on Co), with Löwdin's projections of the states", "program": "our DFT code", "known_error": "In our tests on eleven compounds of Cr to Ni, VASP's U, which acts on other orbitals than our DFT code's, gave the d states 1 to 9 points more of the valence edge, in one made the lowest empty state another band's, and moved the d states' centre up by up to 0.4 eV and the anion's p down by up to 0.6 in the five where those were compared, while another choice of orbitals often changes a share by 10 to 60% of itself."}, "notes": ["Our DFT code projects the states on free atoms' orbitals, made orthogonal by Löwdin's method, and our own script averages over energy, so counts and shares are approximate.", "A shell's centre is the mean energy of the middle 80% of its filled states, over all its element's atoms, and its marks are the means around their 10% and 90% points. Its count includes its share of the bonds, so a formally empty shell has one too.", "What a shell has below the lowest energy that is counted, as in the 2s bands of N, O and F, is left out, so its count can be short.", "Energies are from the valence-band top, and states are counted down to −12 eV, or −17 for Hg 5d. A shell may have gaps between its marks, so its centre is a mean and needn't be a level. Weight in a distant band can pull a mark far out, and the centre too.", "The U lowers the filled states of the shell that it acts on and raises the empty ones, so these figures depend on its size.", "The shares of the highest filled and the lowest empty state are means over any states that are degenerate with them. Those within 0.3 eV can differ, since a flatter band nearby can outweigh that state.", "These states are calculated without spin–orbit coupling, which would split Hg 5d.", "The remaining notes are on the crystal's structure and ground state.", "In our tests on oxides, the gap in r²SCAN with a U missed measured ones by 0.5 eV on average, and was about as often too wide as too narrow.", "r²SCAN+U can choose the wrong magnetic order, or give one to a crystal that really has none."], "caution": "Some of these results are doubtful; see the notes after them.", "values": {"filled_shells": {"Hg 5d": {"electrons_per_atom": 9.9, "centre_eV": -5.17, "lower_mark_eV": -6.7, "upper_mark_eV": -3.0}, "Co 3d": {"electrons_per_atom": 7.2, "centre_eV": -2.55, "lower_mark_eV": -5.4, "upper_mark_eV": -0.5}, "C 2p": {"electrons_per_atom": 1.4, "centre_eV": -6.93, "lower_mark_eV": -7.8, "upper_mark_eV": -4.3}, "O 2p": {"electrons_per_atom": 4.8, "centre_eV": -4.17, "lower_mark_eV": -8.3, "upper_mark_eV": -1.2}}, "shares_within_0.3_eV_of_the_valence_band_top_percent": {"O 2p": 58, "Co 3d": 36, "Hg 5d": 4, "the rest": 1}, "shares_within_0.3_eV_of_the_conduction_band_bottom_percent": {"O 2p": 17, "C 2p": 6, "the rest": 76}, "shares_of_the_highest_filled_state_percent": {"O 2p": 62, "Co 3d": 32, "Hg 5d": 5, "the rest": 1}, "shares_of_the_lowest_empty_state_percent": {"O 2p": 16, "C 2p": 4, "Co 3d": 1, "the rest": 80}}, "structure": {"cell": {"a": 4.852, "c": 15.811}, "sites": [["Hg", "3a", 0, 0, 0], ["Co", "3b", 0, 0, 0.5], ["C", "6c", 0, 0, 0.2427], ["O", "18f", 0.0296, 0.2785, 0.2433]], "relaxed_in": "r²SCAN+U (U = 2.3 eV on Co)", "starting_structure": "a calculated one from the Alexandria database"}, "ground_state": {"method": "r²SCAN+U", "program": "our DFT code", "energy_above_hull_meV_per_atom": 0, "magnetic_order": "antiferromagnetic"}, "notes_on_the_results": {"notes": ["The rest of the states lies in shells that aren't named, such as most elements' outer s, or in no orbital, as between the atoms. At the conduction-band bottom it is so large that the named shells are a poor description. Most metals' empty p shells aren't projected on, so their neighbours' counts and shares take in part of that weight.", "The remaining notes are on the crystal's structure and ground state.", "The electrons with a U may settle in several states, and this is the lowest that a search found in this cell."]}, "run_times": {"this_property": ["Our DFT code, r²SCAN+U single point with density of states (20 atoms, 90 k-points, 1,001-point k-mesh for the density of states, spin-polarised): 1.8 min on 16 vCPUs (Intel Xeon)."]}}